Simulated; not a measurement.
{"conductor": "Mo (bcc)", "grain_boundary": "asymmetric 52.2° boundary (3 -4 0)/(2 -11 10) (Σ75)", "guest": "C", "series": ["One C atom in each repeat of the asymmetric 52.2° boundary (3 -4 0)/(2 -11 10) (Σ75) of Mo (bcc)"], "method_of_the_energies": "Plane-wave PAW DFT in our DFT code, at 0 K, without vibrations or spin–orbit coupling. The periodic cell has 296 atoms, and two boundaries about 16 Å apart, which an inversion makes alike. r²SCAN relaxed its atoms (to 0.015 eV/Å, on a coarser mesh, and without the program's test for saddles) and its third vector. The energies are single points on a mesh of 14 k-points in the whole zone, in a single layer along the normal, with a Gaussian smearing of 0.15 eV extrapolated to none, and with the search for lower electronic states on. Those in PBEsol and RPBE are on r²SCAN's structures, scaled evenly to each method's own bulk volume. The plane waves fade out smoothly around 540 eV in r²SCAN, 510 eV in PBEsol and 510 eV in RPBE. The segregation energy is the cost of moving the guest to the boundary from the perfect crystal, so a negative one favours the boundary. In the perfect crystal the guest has the lowest of 2 forms that r²SCAN relaxed, in holes that a learned potential proposed or in an atom's place. That cell is fixed, and has 144 sites and 64 k-points. Any of the host's atoms that are gained or lost count at the bulk's energy. The clean boundary has the same cutoffs and k-points.", "method_of_the_resistance": "Landauer transmission at zero bias between two semi-infinite perfect crystals, from plane-wave PAW DFT in our DFT code, in r²SCAN, PBEsol and LAK (the meta-GGA of Lebeda, Aschebrock and Kümmel), all on one structure. The junction's potential comes from a slab of 437 atoms, with about 15 Å or more of each crystal, k-points that span 38 Å or more, a Gaussian smearing of 0.1 eV and no search for lower electronic states. Each crystal's potential comes from a bulk run of its own. The plane waves fade out smoothly around 540 eV in r²SCAN, 510 eV in PBEsol and 570 eV in LAK. The conductance per area, G, is averaged over the electrons' energies at 300 K, with the atoms at rest, and is summed over 32 inequivalent k-points in r²SCAN, on a fixed mesh of 10×6. With G₁ and G₂ the perfect crystals' ballistic conductances, the specific resistance is 1/G − (1/G₁ + 1/G₂)/2, a formula that takes the arriving electrons' directions to be randomised. 1 fΩ m² is 10⁻¹⁵ Ω m². The junction is one boundary of the periodic cell, cut midway to the next on each side, and not relaxed again. The program's second, refined self-consistent run was left out.", "structure_found_by": "The clean boundary is the lowest that r²SCAN relaxed after a search on learned potentials. The learned potential PET-MAD relaxed one C atom in each of 250 of the boundary's holes, which gave 140 unlike sites that lie within 4 Å of its plane and beside a disturbed atom. This series takes that potential's three lowest, and others spread evenly over its ranks. This one was number 1 from the lowest, and r²SCAN relaxed it, with no annealing. The guests repeat with the cell.", "tests": "For three lone O and C atoms at such boundaries in Ru and Cu, finer meshes at the boundary changed the segregation energy by at most 0.025 eV (2.5%). A finer sum over k-points, with 15 Å of each crystal in place of 11, changed the added resistance by at most 3% of itself. Thicker grains weren't tested with a guest. Without one, grains about 1.7 times as thick changed the resistance by 7% in MoSi2, by 4% in Cu and by under 2% in seven other conductors. On 15 ordered grain boundaries in 11 conductors, 25 Å of each crystal in the slab changed the resistance by at most 0.5%. As a second code, SIESTA with TBtrans repeated 21 of our smaller general boundaries and faults in PBEsol, on the same structures and by the same formula. Of those, 9 had guests, and all were drawn at random. Our DFT code's whole resistance differed from SIESTA's by a median 0.9%, and by at most 19%.", "lab_check": "We found no usable measurement of what a known amount of an impurity adds to a boundary's resistance. On elemental metals' clean boundaries this method missed its lab check, as in earlier studies, since real polycrystals resisted up to several times as much. These energies haven't been compared with measurements.", "geometry": {"chosen": "At random, from the boundaries with unlike planes on the two sides that fit a small periodic cell, are turned by over 15° and lie over 10° from a symmetric one, leaving out those near Σ3 to Σ11. It stands for a general boundary, but isn't a draw from a real film's.", "lower grain": {"plane": "(3 -4 0)", "along_x": "[0 0 -1]"}, "upper grain": {"plane": "(2 -11 10)", "along_x": "[-1 -2 -2]"}, "disorientation_deg": 52.2, "that_smallest_equivalent_rotation's_axis_from_the_boundary's_normal_deg": 90, "sigma": 75, "largest_strain_of_either_grain_in_the_plane_percent": 0.0, "r²SCAN_lattice_constants_A": [3.151, 3.151, 3.151]}, "guests_per_nm2": 0.67, "segregation_energy_eV": {"r²SCAN": -2.4, "PBEsol": -2.42, "RPBE": -2.14}, "resistance": {"r²SCAN": {"specific_resistance_fOhm_m2": 0.968, "conductance_per_fOhm_m2": 0.5503, "perfect_crystal's_ballistic_conductance_per_fOhm_m2": {"lower grain": 1.19, "upper grain": 1.17}, "percent_of_channels_reflected": {"lower grain": 53.6, "upper grain": 52.9}, "percent_that_must_reflect_for_want_of_a_channel_at_the_same_wavevector_of_this_cell": {"lower grain": 6.0, "upper grain": 4.0}, "change_in_the_resistance_on_every_other_k_point_percent": 0.2}, "PBEsol": {"specific_resistance_fOhm_m2": 0.926, "conductance_per_fOhm_m2": 0.5719, "perfect_crystal's_ballistic_conductance_per_fOhm_m2": {"lower grain": 1.22, "upper grain": 1.21}, "percent_of_channels_reflected": {"lower grain": 53.3, "upper grain": 52.6}, "percent_that_must_reflect_for_want_of_a_channel_at_the_same_wavevector_of_this_cell": {"lower grain": 5.0, "upper grain": 4.0}, "change_in_the_resistance_on_every_other_k_point_percent": 0.3}, "LAK": {"specific_resistance_fOhm_m2": 1.02, "conductance_per_fOhm_m2": 0.5253, "perfect_crystal's_ballistic_conductance_per_fOhm_m2": {"lower grain": 1.15, "upper grain": 1.13}, "percent_of_channels_reflected": {"lower grain": 54.1, "upper grain": 53.4}, "percent_that_must_reflect_for_want_of_a_channel_at_the_same_wavevector_of_this_cell": {"lower grain": 6.0, "upper grain": 4.0}, "change_in_the_resistance_on_every_other_k_point_percent": 0.4}}, "its_range_across_methods_as_percent_of_their_mean": 10.0, "resistivity_that_one_such_boundary_across_a_line_every_10_nm_would_add_uOhm_cm": {"r²SCAN": 9.68, "PBEsol": 9.26, "LAK": 10.2}, "the_clean_boundary": {"r²SCAN_energy_J_m2": 2.03, "specific_resistance_fOhm_m2": {"r²SCAN": 0.945, "PBEsol": 0.906, "LAK": 0.999}}, "added_resistance": {"fOhm_m2": {"r²SCAN": 0.023, "PBEsol": 0.02, "LAK": 0.025}, "as_percent_of_the_clean": {"r²SCAN": 2.5, "PBEsol": 2.2, "LAK": 2.5}, "agreement": "Every method has the resistance rise.", "fOhm_m2_on_every_other_k_point": {"r²SCAN": 0.029, "PBEsol": 0.023, "LAK": 0.031}}, "the_boundary": {"about": "In r²SCAN, against the perfect crystal with as many atoms. An atom is disturbed if its dozen or so nearest neighbours lie, as a root mean square, over 0.27 Å from their places on either side. Those counts, the distances and the holes are of the host's atoms alone. A guest's neighbours reach to 1.25 times its shortest bond to another element, allowing for the atoms' sizes.", "guests": [{"height_over_the_boundary's_plane_A": 0.8, "neighbours_A": [["Mo", 2.13], ["Mo", 2.24], ["Mo", 2.25], ["Mo", 2.25], ["Mo", 2.32], ["Mo", 2.36], ["Mo", 2.39]], "Voronoi_volume_A3": 10.7, "Bader_charge_e": -1.5}], "the_guest_in_the_bulk": {"sort": "an added atom", "neighbours_A": [["Mo", 1.95], ["Mo", 1.95], ["Mo", 2.18], ["Mo", 2.18], ["Mo", 2.18], ["Mo", 2.18]], "Voronoi_volume_A3": 9.2, "Bader_charge_e": -1.56}, "farthest_that_a_host_atom_moved_A": 0.1, "with_the_guests": {"repeat's_area_A2": 148.9, "excess_volume_A3_per_A2": 0.24, "disturbed_atoms_per_nm2": 31.6, "thickness_of_their_layer_A": 5.2, "change_in_pairs_within_3.8_A_per_nm2": {"Mo–Mo": -7.4}, "shortest_distances_A": {"Mo–Mo": {"here": 2.39, "in_the_bulk": 2.73}}, "roomiest_hole's_distance_to_its_atoms_A": {"here": 2.24, "in_the_bulk": 1.76}}, "clean": {"repeat's_area_A2": 148.9, "excess_volume_A3_per_A2": 0.23, "disturbed_atoms_per_nm2": 31.6, "thickness_of_their_layer_A": 5.2, "change_in_pairs_within_3.8_A_per_nm2": {"Mo–Mo": -7.4}, "shortest_distances_A": {"Mo–Mo": {"here": 2.39, "in_the_bulk": 2.73}}, "roomiest_hole's_distance_to_its_atoms_A": {"here": 2.23, "in_the_bulk": 1.76}}}, "structure": {"repeat_in_the_plane_A": [[9.4523, 0.0, 0.0], [-3.1508, 15.7539, 0.0]], "lower_crystal": {"fills_the_heights_below_A": -0.158, "vectors_A": [[-3.1508, 0.0, 0.0], [0.0, -15.7539, 0.0], [1.5754, -2.2055, 0.3151]], "atoms_A": [["Mo", 4.726, 7.877, 0.0]]}, "atoms_between_A": [["Mo", 4.727, 7.879, -0.006], ["Mo", -1.575, 7.877, 0.0], ["Mo", 1.575, 7.875, 0.006], ["Mo", 3.18, 5.677, 0.302], ["Mo", 6.328, 5.672, 0.305], ["Mo", 0.03, 5.673, 0.309], ["Mo", 1.615, 3.468, 0.61], ["Mo", 4.765, 3.466, 0.612], ["Mo", 7.914, 3.463, 0.618], ["Mo", 3.171, 1.252, 0.929], ["Mo", 0.013, 1.252, 0.933], ["Mo", 6.312, 1.252, 0.933], ["Mo", -1.594, 14.808, 1.267], ["Mo", 4.701, 14.808, 1.272], ["Mo", 1.553, 14.809, 1.283], ["Mo", 6.255, 12.619, 1.585], ["Mo", -0.044, 12.62, 1.588], ["Mo", 3.102, 12.614, 1.601], ["Mo", -1.622, 10.402, 1.887], ["Mo", 4.682, 10.407, 1.902], ["Mo", 1.536, 10.403, 1.907], ["Mo", 0.007, 8.182, 2.197], ["Mo", 6.288, 8.177, 2.209], ["Mo", 3.153, 8.179, 2.221], ["Mo", 7.922, 5.98, 2.524], ["Mo", 4.767, 5.989, 2.529], ["Mo", 1.619, 5.975, 2.534], ["Mo", 3.214, 3.803, 2.8], ["Mo", 0.062, 3.796, 2.806], ["Mo", 6.366, 3.808, 2.81], ["Mo", 1.621, 1.564, 3.087], ["Mo", 4.77, 1.565, 3.111], ["Mo", 7.908, 1.555, 3.114], ["Mo", 6.25, 15.107, 3.493], ["Mo", -0.044, 15.104, 3.516], ["Mo", 3.091, 15.109, 3.527], ["Mo", -1.66, 12.945, 3.79], ["Mo", 4.638, 12.962, 3.811], ["Mo", 1.487, 12.971, 3.833], ["Mo", -0.088, 10.752, 4.054], ["Mo", 6.207, 10.746, 4.065], ["Mo", 3.063, 10.72, 4.092], ["Mo", -1.605, 8.472, 4.338], ["Mo", 1.617, 8.451, 4.403], ["Mo", 4.702, 8.48, 4.425], ["Mo", 0.103, 6.246, 4.79], ["Mo", 3.246, 6.265, 4.793], ["Mo", 6.4, 6.262, 4.804], ["Mo", 4.871, 4.13, 5.021], ["Mo", 1.721, 4.091, 5.026], ["Mo", 8.025, 4.115, 5.03], ["Mo", 0.133, 1.878, 5.166], ["Mo", 3.279, 1.888, 5.176], ["Mo", 6.411, 1.891, 5.194], ["Mo", -1.74, 15.406, 5.723], ["Mo", 4.499, 15.365, 5.853], ["Mo", 1.37, 15.382, 6.04], ["Mo", 6.1, 13.316, 6.101], ["Mo", 2.895, 13.232, 6.112], ["Mo", -0.24, 13.256, 6.134], ["Mo", 1.387, 11.015, 6.198], ["Mo", -1.772, 11.072, 6.203], ["Mo", 4.55, 11.099, 6.204], ["Mo", -0.092, 8.777, 6.306], ["Mo", 6.269, 8.766, 6.454], ["Mo", 3.182, 8.736, 6.642], ["Mo", 4.995, 6.58, 7.173], ["Mo", 8.211, 1.893, 7.218], ["Mo", 1.817, 6.382, 7.223], ["Mo", 3.464, 4.282, 7.224], ["Mo", 0.296, 4.168, 7.253], ["Mo", 1.973, 1.887, 7.267], ["Mo", 6.648, 4.309, 7.266], ["Mo", 8.103, 6.559, 7.292], ["Mo", 5.117, 2.149, 7.322], ["Mo", 1.094, 8.832, 8.382], ["Mo", -1.607, 9.458, 8.425], ["Mo", 5.184, 10.181, 8.446], ["Mo", 2.64, 11.058, 8.449], ["C", 6.644, 7.554, 8.478], ["Mo", 4.201, 13.214, 8.485], ["Mo", -0.042, 11.709, 8.495], ["Mo", 6.786, 12.38, 8.503], ["Mo", 1.481, 13.915, 8.589], ["Mo", -1.163, 14.688, 8.591], ["Mo", 5.675, 15.395, 8.722], ["Mo", 6.164, 0.304, 8.937], ["Mo", 3.458, 1.017, 9.212], ["Mo", 0.694, 1.914, 9.394], ["Mo", 7.532, 2.726, 9.452], ["Mo", 2.276, 4.092, 9.537], ["Mo", 4.92, 3.386, 9.556], ["Mo", -0.341, 4.909, 9.649], ["Mo", 6.474, 5.656, 9.671], ["Mo", 3.831, 6.268, 9.71], ["Mo", 1.346, 6.963, 10.089], ["Mo", -1.208, 7.712, 10.205], ["Mo", 5.6, 8.435, 10.248], ["Mo", 3.041, 9.205, 10.398], ["Mo", 0.409, 10.017, 10.578], ["Mo", 7.243, 10.718, 10.638], ["Mo", 4.624, 11.457, 10.684], ["Mo", 2.0, 12.217, 10.755], ["Mo", -0.656, 12.943, 10.803], ["Mo", 6.176, 13.671, 10.86], ["Mo", 3.543, 14.397, 10.965], ["Mo", 0.884, 15.092, 11.096], ["Mo", 1.376, 0.075, 11.232], ["Mo", 8.175, 0.809, 11.339], ["Mo", 5.545, 1.543, 11.457], ["Mo", 2.899, 2.278, 11.59], ["Mo", 0.264, 3.038, 11.707], ["Mo", 7.086, 3.769, 11.794], ["Mo", 4.462, 4.517, 11.856], ["Mo", 1.853, 5.225, 11.988], ["Mo", -0.78, 5.953, 12.127], ["Mo", 6.068, 6.695, 12.198], ["Mo", 3.474, 7.439, 12.318], ["Mo", 0.862, 8.176, 12.472], ["Mo", -1.764, 8.918, 12.571], ["Mo", 5.087, 9.661, 12.672], ["Mo", 2.493, 10.402, 12.771], ["Mo", -0.141, 11.153, 12.875], ["Mo", 6.679, 11.895, 12.96], ["Mo", 4.061, 12.62, 13.038], ["Mo", 1.423, 13.347, 13.137], ["Mo", -1.219, 14.084, 13.234], ["Mo", 5.592, 14.807, 13.335], ["Mo", 2.954, 15.532, 13.444], ["Mo", 3.472, 0.51, 13.558], ["Mo", 0.825, 1.241, 13.667], ["Mo", 7.64, 1.973, 13.773], ["Mo", 5.013, 2.709, 13.881], ["Mo", 2.395, 3.445, 13.984], ["Mo", -0.239, 4.182, 14.094], ["Mo", 6.584, 4.916, 14.2], ["Mo", 3.978, 5.655, 14.295], ["Mo", 1.366, 6.389, 14.417], ["Mo", -1.257, 7.127, 14.528], ["Mo", 5.581, 7.87, 14.639], ["Mo", 2.978, 8.607, 14.746], ["Mo", 0.357, 9.353, 14.857], ["Mo", 7.185, 10.092, 14.964], ["Mo", 4.568, 10.829, 15.063], ["Mo", 1.949, 11.565, 15.166], ["Mo", -0.684, 12.301, 15.268], ["Mo", 6.138, 13.032, 15.366], ["Mo", 3.502, 13.764, 15.467], ["Mo", 0.869, 14.494, 15.57], ["Mo", -1.77, 15.222, 15.677]], "upper_crystal": {"fills_the_heights_above_A": 15.73, "vectors_A": [[-9.4523, 0.0, 0.0], [3.1508, -15.7539, 0.0], [-2.6256, 0.7352, 0.105]], "atoms_A": [["Mo", 1.381, -0.532, 15.677]]}}, "run_times": ["relaxations of the guest in the boundary's holes, on the learned potential PET-MAD (296 atoms): 658 s on 32 vCPUs (AMD EPYC).", "r²SCAN relaxation of the boundary with its guest, in our DFT code (296 atoms): 32 s on one H200.", "r²SCAN single points of the grains' perfect crystals, in our DFT code, 2 runs (1 atoms): 7 to 11 s each on one H200.", "r²SCAN relaxation of the clean boundary, in our DFT code (294 atoms): 13 s on one H200.", "relaxations of the guest in the perfect crystal's holes, on the learned potential PET-MAD (145 atoms): 44 s on 32 vCPUs (AMD EPYC).", "r²SCAN relaxation of the guest in the perfect crystal, in our DFT code, 2 runs (144 to 145 atoms): 14 to 24 s each on one H200.", "r²SCAN single point of the perfect supercell, in our DFT code, 2 runs (144 atoms): 8 to 79 s each on one H200.", "r²SCAN single point of the guest in the perfect crystal, in our DFT code (145 atoms): 89 s on one H200.", "PBEsol relaxation of the bulk, in our DFT code (1 atoms): 7 s on 16 vCPUs (AMD EPYC).", "PBEsol single point of the guest in the perfect crystal, in our DFT code (145 atoms): 55 s on one H200.", "PBEsol single point of the perfect supercell, in our DFT code (144 atoms): 38 s on one H200.", "RPBE relaxation of the bulk, in our DFT code (1 atoms): 9 s on 16 vCPUs (AMD EPYC).", "RPBE single point of the guest in the perfect crystal, in our DFT code (145 atoms): 60 s on one H100.", "RPBE single point of the perfect supercell, in our DFT code (144 atoms): 38 s on one H200.", "r²SCAN single point of the bicrystal with its guests, in our DFT code (296 atoms): 165 s on one H200.", "PBEsol single point of the bicrystal with its guests, in our DFT code (296 atoms): 90 s on one H100.", "PBEsol single points of the grains' perfect crystals, in our DFT code (1 atoms): 12 s on one H200.", "RPBE single point of the bicrystal with its guests, in our DFT code (296 atoms): 88 s on one H200.", "RPBE single points of the grains' perfect crystals, in our DFT code (1 atoms): 12 s on one H200.", "r²SCAN single point of the bicrystal, in our DFT code (294 atoms): 154 s on one H200.", "PBEsol single point of the bicrystal, in our DFT code (294 atoms): 83 s on one H200.", "RPBE single point of the bicrystal, in our DFT code (294 atoms): 97 s on one H100.", "r²SCAN transmission in our DFT code, 2 runs (436 to 437 atoms): 516 to 521 s each on one H200.", "PBEsol transmission in our DFT code, 2 runs (436 to 437 atoms): 451 to 467 s each on one H200.", "LAK transmission in our DFT code, 2 runs (436 to 437 atoms): 576 to 591 s each on one H200.", "r²SCAN relaxation of the boundary with its guests taken out again, in our DFT code (294 atoms): 22 s on one H200."]}